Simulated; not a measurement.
{"formula": "Ti2PbC", "space_group": "P6_3/mmc", "property": "band gap", "method": {"name": "HSE06, without phonons or spin–orbit coupling", "program": "dft", "known_error": "In our tests HSE06 closed several narrow gaps, of up to 0.3 eV, and an optical one of 0.75 eV. A zero can also be false where the real crystal has a lower symmetry."}, "structure": {"cell": {"a": 3.216, "c": 13.919}, "sites": [["Ti", "4f", "1/3", "2/3", 0.5774], ["Pb", "2c", "1/3", "2/3", 0.25], ["C", "2a", 0, 0, 0]], "relaxed_in": "r²SCAN", "starting_structure": "a calculated one from the Materials Project"}, "values": {"band_gap_eV": 0.0, "band_gap_with_spin_orbit_eV": null}, "ground_state": {"method": "r²SCAN", "program": "dft", "energy_above_hull_meV_per_atom": 0, "band_gap_eV": 0.0, "band_gap_with_spin_orbit_eV": 0.0, "magnetic_order": "none"}, "notes_on_the_results": {"notes": ["HSE06 with spin–orbit coupling wasn't run, since so plain a metal would have no gap with it either."]}, "run_times": {"this_property": ["HSE06 single point with band energies (8 atoms, 162 k-points, bands at 7 k-points): 89 s on 16 vCPUs (AMD EPYC)."]}}